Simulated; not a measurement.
{"formula": "PaPuSe4", "space_group": "P4/mmm", "property": "orbital make-up of the electronic states", "method": {"name": "r²SCAN+rVV10, with Löwdin's projections of the states", "program": "our DFT code", "known_error": "In our tests on 61 crystals, our DFT code and VASP agreed within 0.05 eV on a centre and 1 point on a share nine times in ten, but another choice of orbitals often changes a share by 10 to 60% of itself, and typically moves a centre by 0.1 eV, or by 0.3 for an early metal's d and 0.7 for a metal's p."}, "notes": ["Our DFT code projects the states on free atoms' orbitals, made orthogonal by Löwdin's method, and our own script averages over energy, so counts and shares are approximate.", "A shell's centre is the mean energy of the middle 80% of its filled states, over all its element's atoms, and its marks are the means around their 10% and 90% points. Its count includes its share of the bonds, so a formally empty shell has one too.", "Energies are from the Fermi level, and states are counted down to −12 eV, or −17 for Pa 6d, Pu 6d and Se 4p. A shell may have gaps between its marks, so its centre is a mean and needn't be a level. Weight in a distant band can pull a mark far out, and the centre too.", "In reality the 5f states of Pa and Pu are much changed by spin–orbit coupling and by correlation, which are left out, so their figures are only a rough guide.", "Densities of states are of both spins, and are converged to about 5%, except beside narrow peaks and in dips. Those at the Fermi level are averaged over about 0.1 eV, so beside a steep edge they take in its tail.", "The rest of the states lies in shells that aren't named, such as most elements' outer s, or in no orbital, as between the atoms. Most metals' empty p shells aren't projected on, so their neighbours' counts and shares take in part of that weight.", "The d shells of Pa and Pu are wide enough to take in part of the neighbours' states, so their weight in the filled states and at the Fermi level can be too high.", "These states are calculated without spin–orbit coupling, which would split Se 4p.", "The remaining notes are on the crystal's structure and ground state.", "Few compounds of Pa have been made, so a missing competing phase is likelier than usual.", "A partly filled 5f shell has several states in r²SCAN, and a calculation can end in one that is up to 0.1 eV per atom above the lowest, with another gap and another ranking of the magnetic orders.", "r²SCAN puts the filled 5f levels of protactinium and plutonium too high and the empty ones too low, which can close a gap, and then makes its magnetic order unreliable.", "r²SCAN+rVV10 can give a metal moments that are too large, or that the real one lacks, and can choose the wrong order."], "caution": "The crystal's structure or ground state is in some doubt; see the notes after the results.", "values": {"filled_shells": {"Pa 6d": {"electrons_per_atom": 2.6, "centre_eV": null, "lower_mark_eV": null, "upper_mark_eV": -1.9}, "Pa 5f": {"electrons_per_atom": 1.7, "centre_eV": -2.14, "lower_mark_eV": -3.7, "upper_mark_eV": -0.9}, "Pu 6d": {"electrons_per_atom": 2.0, "centre_eV": null, "lower_mark_eV": null, "upper_mark_eV": -1.7}, "Pu 5f": {"electrons_per_atom": 5.4, "centre_eV": -1.06, "lower_mark_eV": -2.1, "upper_mark_eV": -0.4}, "Se 4p": {"electrons_per_atom": 4.3, "centre_eV": -3.2, "lower_mark_eV": -4.8, "upper_mark_eV": -1.5}}, "states_at_the_fermi_level_per_eV_per_atom": 0.11, "mean_states_per_eV_per_atom_in_ranges_from_the_fermi_level": {"−1.5 to 0 eV": 0.78, "−0.3 to 0 eV": 0.22, "0 to 0.3 eV": 0.59, "0 to 1.5 eV": 1.72}, "shares_at_the_fermi_level_percent": {"Pa 5f": 65, "Pu 5f": 23, "Se 4p": 5, "Pu 6d": 4, "Pa 6d": 2, "the rest": 1}, "states_at_the_fermi_level_per_eV_per_atom_of_its_element": {"Pa 6d": 0.01, "Pa 5f": 0.43, "Pu 6d": 0.024, "Pu 5f": 0.15, "Se 4p": 0.009}}, "structure": {"cell": {"a": 4.803, "c": 6.836}, "sites": [["Pa", "1a", 0, 0, 0], ["Pu", "1d", 0.5, 0.5, 0.5], ["Se", "4i", 0, 0.5, 0.2418]], "relaxed_in": "r²SCAN+rVV10", "starting_structure": "a calculated one from the Alexandria database"}, "ground_state": {"method": "r²SCAN+rVV10", "program": "our DFT code", "energy_above_hull_meV_per_atom": 14, "magnetic_order": "ferromagnetic"}, "notes_on_the_results": {"notes": ["Part of Pa 6d lies far down, among the s bands, which pull its lower mark down to −13.2 eV, and can pull its centre too, which comes out at −5.19 eV, so neither is given as a value.", "Part of Pu 6d lies far down, among the s bands, which pull its lower mark down to −13.2 eV, and can pull its centre too, which comes out at −5.37 eV, so neither is given as a value.", "Within 1.5 eV of the Fermi level the density of states, per eV and atom and averaged over about 0.1 eV, is highest (3.54) at +0.70 eV. It stays above half of that from +0.28 to +0.93 eV. Within 1.5 eV of the Fermi level it is lowest (0.095) at −0.05 eV.", "The remaining notes are on the crystal's structure and ground state.", "The ground state's moments on plutonium are the spins alone, without the orbital moments that spin–orbit coupling brings. The real moments on plutonium, and their order, may be quite different, or they may vanish.", "A distortion to a lower symmetry strains the crystal by up to 0.4%, which is averaged out in the structure that is given.", "Spin–orbit coupling takes the ground state's density of states at the Fermi level from 0.11 to 0.36 per eV per atom."]}, "run_times": {"this_property": ["Our DFT code, r²SCAN+rVV10 single point with density of states (6 atoms, 320 k-points, 1,960-point k-mesh for the density of states, spin-polarised): 68 s on 16 vCPUs (Intel Xeon)."]}}